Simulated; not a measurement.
{"formula": "CrFePd4", "space_group": "P4/mmm", "property": "Bader charges", "method": {"name": "r²SCAN, with Bader's analysis of the density", "program": "our DFT code", "known_error": "In our tests on over 100 crystals, our DFT code's and VASP's mean charges of an element differed by 0.01 e in the median, and by about 0.3 e at most, in perchlorates, where our DFT code's match a calculation with all the electrons."}, "notes": ["Sites are numbered by element in the order of the structure's list, and are given only where an element's atoms differ by 0.05 e or more.", "A Bader charge is not an oxidation state: in a salt it's usually smaller, and in an alloy it also counts how the atoms share the space.", "Our own script averages the atoms' charges, and gives any maximum of the density on a bond between two like atoms of a non-metal or metalloid to those atoms.", "Electrons between the atoms, as in an electride, count as an atom's unless the density has a maximum there.", "The remaining notes are on the crystal's structure and ground state.", "r²SCAN puts the magnetic metals Cr, Fe and Co too low in energy beside many of their compounds, so one that has been made can seem unstable, most of all where that element is among its competing phases.", "r²SCAN can give a metal moments that are too large, or that the real one lacks, and can choose the wrong order."], "structure": {"cell": {"a": 2.756, "c": 11.332}, "sites": [["Cr", "1a", 0, 0, 0], ["Fe", "1d", 0.5, 0.5, 0.5], ["Pd", "2g", 0, 0, 0.3436], ["Pd", "2h", 0.5, 0.5, 0.1625]], "relaxed_in": "r²SCAN", "starting_structure": "a calculated one from the Alexandria database"}, "values": {"mean_charges_e": {"Cr": 0.87, "Fe": 0.68, "Pd": -0.39}, "charges_of_unlike_sites_e": {"Pd1": -0.34, "Pd2": -0.43}, "mean_basin_volumes_Å3": {"Cr": 10.8, "Fe": 10.7, "Pd": 16.2}}, "ground_state": {"method": "r²SCAN", "program": "our DFT code", "energy_above_hull_meV_per_atom": 7, "magnetic_order": "antiferromagnetic"}, "run_times": {"this_property": ["Our DFT code, r²SCAN single point with Bader charges (24 atoms, 324 k-points, spin-polarised): 1.9 min on 16 vCPUs (AMD EPYC)."]}}